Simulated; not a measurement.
{"formula": "Cu2P2O7", "space_group": "C2/m", "property": "orbital make-up of the electronic states", "method": {"name": "r²SCAN+U (U = 3 eV on Cu), with Löwdin's projections of the states", "program": "our DFT code", "known_error": "In our tests on eleven compounds of Cr to Ni, VASP's U, which acts on other orbitals than our DFT code's, gave the d states 1 to 9 points more of the valence edge, in one made the lowest empty state another band's, and moved the d states' centre up by up to 0.4 eV and the anion's p down by up to 0.6 in the five where those were compared, while another choice of orbitals often changes a share by 10 to 60% of itself."}, "notes": ["Our DFT code projects the states on free atoms' orbitals, made orthogonal by Löwdin's method, and our own script averages over energy, so counts and shares are approximate.", "A shell's centre is the mean energy of the middle 80% of its filled states, over all its element's atoms, and its marks are the means around their 10% and 90% points. Its count includes its share of the bonds, so a formally empty shell has one too.", "Energies are from the valence-band top, and states are counted down to −12 eV. A shell may have gaps between its marks, so its centre is a mean and needn't be a level. Weight in a distant band can pull a mark far out, and the centre too.", "The U lowers the filled states of the shell that it acts on and raises the empty ones, so these figures depend on its size.", "The shares of the highest filled and the lowest empty state are means over any states that are degenerate with them. Those within 0.3 eV can differ, since a flatter band nearby can outweigh that state.", "The rest of the states lies in shells that aren't named, such as most elements' outer s, or in no orbital, as between the atoms. Most metals' empty p shells aren't projected on, so their neighbours' counts and shares take in part of that weight.", "The remaining notes are on the crystal's structure and ground state.", "In our tests on ten oxides and oxychlorides of divalent Cu, the gap in r²SCAN with a U missed measured ones by 0.4 eV on average, and was from 1.0 too narrow to 0.4 too wide.", "r²SCAN+U can choose the wrong magnetic order, or give one to a crystal that really has none."], "caution": "Some of these results are doubtful; see the notes after them.", "values": {"filled_shells": {"Cu 3d": {"electrons_per_atom": 9.2, "centre_eV": -3.05, "lower_mark_eV": -5.4, "upper_mark_eV": -1.2}, "P 3p": {"electrons_per_atom": 1.1, "centre_eV": -5.77, "lower_mark_eV": -10.0, "upper_mark_eV": -2.1}, "O 2p": {"electrons_per_atom": 5.1, "centre_eV": -3.27, "lower_mark_eV": -7.3, "upper_mark_eV": -0.6}}, "shares_within_0.3_eV_of_the_valence_band_top_percent": {"O 2p": 83, "Cu 3d": 14, "the rest": 2}, "shares_within_0.3_eV_of_the_conduction_band_bottom_percent": {"Cu 3d": 72, "O 2p": 21, "P 3p": 1, "the rest": 5}, "shares_of_the_highest_filled_state_percent": {"O 2p": 81, "Cu 3d": 18, "the rest": 2}, "shares_of_the_lowest_empty_state_percent": {"Cu 3d": 73, "O 2p": 20, "P 3p": 2, "the rest": 6}}, "structure": {"cell": {"a": 6.893, "b": 8.129, "c": 4.571, "beta": 109.56}, "sites": [["Cu", "4g", 0, 0.3119, 0], ["P", "4i", 0.2008, 0, 0.4081], ["O", "2c", 0, 0, 0.5], ["O", "4i", 0.3794, 0, 0.7209], ["O", "8j", 0.204, 0.1549, 0.2269]], "relaxed_in": "r²SCAN+U (U = 3 eV on Cu)", "starting_structure": "a calculated one from the Materials Project"}, "ground_state": {"method": "r²SCAN+U", "program": "our DFT code", "energy_above_hull_meV_per_atom": 0, "magnetic_order": "antiferromagnetic"}, "notes_on_the_results": {"notes": ["What a shell has below the lowest energy that is counted, as in the 2s bands of N, O and F, is left out, so its count can be short. That limit may run through a band here, so the marks and centres of P 3p may depend on it.", "The remaining notes are on the crystal's structure and ground state.", "The crystal's relaxation began in space group C2 with 11 atoms in the primitive cell, and ended within 0.03 Å of the higher symmetry of space group C2/m.", "The electrons with a U may settle in several states, and this is the lowest that a search found in this cell."]}, "run_times": {"this_property": ["Our DFT code, r²SCAN+U single point with density of states (22 atoms, 75 k-points, 847-point k-mesh for the density of states, spin-polarised): 1.7 min on 16 vCPUs (AMD EPYC)."]}}